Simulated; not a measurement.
{"defect": "N in place of O", "place": "1.3 Å into the amorphous SiO₂ from interface 1, the metal face, (0001), of Al₀.₂₅Ga₀.₇₅N under SiO₂", "stack": "SiO₂ on the polar faces of Al₀.₂₅Ga₀.₇₅N", "series": ["N on the O site of amorphous SiO₂ in a stack of SiO₂ on the polar faces of Al₀.₂₅Ga₀.₇₅N, by its depth at interface 1, the metal face, (0001), of Al₀.₂₅Ga₀.₇₅N under SiO₂"], "model": "The clean cell has 266 atoms and is 11.5 × 11.5 Å in the plane. It repeats 12 Å of Al₀.₂₅Ga₀.₇₅N and 13 Å of amorphous SiO₂, with no vacuum. In the plane the Al₀.₂₅Ga₀.₇₅N has r²SCAN's lattice constant of GaN (a = 3.184 Å). About a quarter of each plane's cations are Al, at random, but its band edges are an ordered alloy's. The film is one small, fully bonded network of about 2.3 g/cm³, which stands in for the glass. Interface 1 has nine Ga–O and three Al–O bonds to the film. Interface 2 has seven N–Si and four N–Ga bonds to the film, with four Ga atoms in the film beside it. Both faces' bonding was chosen by counting electrons, to fill every bond and to offset the crystal's polarisation. The cell has one threefold Al atom and three threefold O atoms. The cell began with the bonds of a model of SiO₂ on the polar faces of GaN. That is one of 48 networks that were annealed by switching bonds under a model of springs, with six H atoms on chosen sorts of site. The learned potential PET-MAD relaxed the lowest, and r²SCAN chose among eight for a low energy, a clean gap, a small field in the channel and a usual density. The cell was aged until 47 anneals and pushes with PET-MAD proposed nothing that r²SCAN put 0.01 eV lower. r²SCAN then relaxed its atoms and its period. A real interface has many local structures, and this is only one.", "method": "Plane-wave PAW DFT in our DFT code, with waves that fade out about a cutoff of 510 eV and end at 561, the one k-point (¼, ¼, ¼) and 0.01 eV of Gaussian smearing. The meta-GGA r²SCAN and the screened hybrid HSE06 each relaxed all the atoms, at a fixed lattice. The learned potential PET-MAD, which knows no charge, relaxed 52 starts near this site and proposed 13 forms. Rough neutral single points, and then the relaxed states' orbitals, suggested which charges could be stable with the Fermi level between about -1.0 and 5.3 eV on HSE06's scale below. No charge past ±4 was tried, nor past ±2 in a cell that differs from the clean one only by an O atom or an added H. This case is an exception, as its search went on to +5. r²SCAN relaxed the likeliest forms, and some that were built by rule, with the charge +5, +3, +2, +1, 0 or −1. In each charge that it held, it also relaxed any new form among the lowest two that another learned potential found from those forms and 32 or more distortions. That search had two rounds, whose starts and forms are counted together, repeats included. The second had more and other distortions, and handed up to twice as many forms to r²SCAN. There were also starts with the guest bonded to nearby O atoms, as nitrite, sulfite or selenite, and with any H of its own as a proton beside it. HSE06 relaxed the lowest of them and further starts, with the charge +5, +4, +3, +2, +1, 0 or −1. Each charge's lowest state was then solved again, in every functional, with a free spin and a search for lower electronic states. A charge counts only if it stays at the defect. Its periodic images are removed by this study's own solution of Komsa and Pasquarello's model, with a Gaussian charge and a fitted dipole between layers of calculated permittivity, lined up at the far atoms. As a check, HSE06 relaxed each state again in a cell of twice the area, without that search. A layer's band edges are calculated apart, in the same functional on a k-mesh, and lined up by the potential at its inner atoms. They are the bulk material's, and lack a thin layer's confinement, though a monolayer's are those of the lone sheet. A crystal's have r²SCAN's shift from spin–orbit coupling, which nothing else has, and a glass's lie in the tails of its bands. No energy has vibrations or temperature.", "known_errors": "Against 10 measured levels of dangling bonds at Si and SiC under SiO₂, HSE06 was 0.58 eV off on average (28% of the gap). That failed our check, as it did no better between like cases than predicting no change. On Si its +1/0 levels were on average 0.31 eV too low (28%), and its 0/−1 levels 0.13 eV too high (12%). On SiC those of a C adatom over a second-layer C, which may not be the measured centre, were 2.01 eV too high (62%). On the hollow site, which was tried afterwards, its +1/0 level was 0.43 eV too low (13%), and its 0/−1 level 0.92 eV too high (28%). Against 46 measured levels of main-group defects in bulk crystals, placed in the middle of such stacks' channels, HSE06 gave a value for 43, and was 0.13 eV off on average (7% of the gap). That missed our marks, but beat predicting no change between like cases. Against 24 measured levels of transition metals placed likewise, HSE06 was 0.18 eV off on average (13% of the gap). That passed our check. Against 9 measured levels in insulators, which are less surely assigned, HSE06 gave a value for 7, and was 0.54 eV off on average (8% of the insulator's calculated gap), mostly too low. That missed our marks, but beat predicting no change between like cases. Against 36 measured valence offsets at insulators, HSE06 was 0.73 eV off on average (36% of their size), mostly too low. That missed our marks, but beat predicting no change between like cases. HSE06's isotropic hyperfine couplings were a median of 22% from 9 measured ones. That missed our marks, but beat predicting no change between like cases. This stack's HSE06 barrier for holes from Al₀.₂₅Ga₀.₇₅N into amorphous SiO₂, at its (0001) face, is 2.27 eV (70%) under one laboratory's measurement. A 4×4 k-mesh moved r²SCAN's formation energies of seven defects by up to 0.03 eV (about 1%) in a stack on Si that is 12 Å wide, and a Si vacancy's by 0.18 eV (about 5%) in one of 11 Å. The search for forms had one round unless the method says two, and it can miss a lower one, above all in a glass. After one round, a harder search put some charge over 0.1 eV lower in r²SCAN in 18 of 70 random defects, by 0.55 eV on average (19% of those formation energies) and up to 1.3. After two, a third round did so in 8 of 50 others, by 0.47 eV on average (23% of those formation energies) and up to 1.0. A state with fewer than two unpaired electrons had our DFT code's light search for lower electronic states, and its standard one lowered none of 180 such states. In 139 defects, VASP's r²SCAN levels on the same structures differed by 0.02 eV on average (0.8% of the first layer's HSE06 gap).", "notes": ["In HSE06 these atoms have left their sites in the clean stack, by up to 3.3 Å: in charge +5, +3 and +2, Si204 and O261; in charge +4, Si204, O228, O242 and O261. The energies and levels of such a charge include that rearrangement.", "In HSE06's charge +5 and +4 the defect's rebonding has left Si189 short of a bond, about 5 Å away and 4.1 Å into the amorphous SiO₂ from interface 1, the metal face, (0001), of Al₀.₂₅Ga₀.₇₅N under SiO₂. A carrier on such an atom counts as staying at the defect, but the place given and the model of the images don't follow it there. ", "A cell of twice the area moves HSE06's energy of charge +5 by -0.17 eV and +4 by -0.25 eV, so the values aren't converged to better than that.", "The defect may have further levels in its own layer's wider gap, since a charge whose orbital lies in the bands of Al₀.₂₅Ga₀.₇₅N can't be kept on it here.", "At a level outside the gap of Al₀.₂₅Ga₀.₇₅N, one of the two charges would in time give its carrier to those bands. It stays at the defect here, since this thin cell's gap is wider or its own atoms hold it."], "conventions": "Edges, levels and orbitals count from each functional's own valence edge of Al₀.₂₅Ga₀.₇₅N, where that layer comes nearest to the defect. A formation energy has the Fermi level there, and exchanges atoms with N₂ molecules and O₂ molecules. Atoms keep their numbers in the clean stack. The near atoms' places count from the defect's centre, with z across the layers. Each is at its periodic image nearest that, so a bond may cross the cell's edge. An IAO charge is an atom's charge in our DFT code's intrinsic atomic orbitals. A distortion includes any shift of whole layers against each other, which so small a cell can exaggerate.", "the_site_in_the_clean_stack_in_HSE06": {"atoms": [{"atom": "O243", "bonds_angstrom": ["Si 1.711", "Si 1.732", "Ga 2.221"], "bond_angles_degrees": [98.1, 106.7, 135.4], "iao_charge": -0.83}]}, "band_edges_eV": {"HSE06": {"Al₀.₂₅Ga₀.₇₅N": {"valence": 0.0, "conduction": 3.72}, "amorphous SiO₂": {"valence": -1.0, "conduction": 6.47}}, "HISS": {"Al₀.₂₅Ga₀.₇₅N": {"valence": 0.0, "conduction": 4.6}, "amorphous SiO₂": {"valence": -1.26, "conduction": 7.28}}, "TASK": {"Al₀.₂₅Ga₀.₇₅N": {"valence": 0.0, "conduction": 3.68}, "amorphous SiO₂": {"valence": -0.9, "conduction": 7.6}}, "r²SCAN": {"Al₀.₂₅Ga₀.₇₅N": {"valence": 0.0, "conduction": 2.9}, "amorphous SiO₂": {"valence": -0.74, "conduction": 5.62}}, "G₀W₀ from HSE06, in the bulk crystal, on HSE06's scale, with no like correction to the defect's levels": {"known_error": "G₀W₀'s edges aren't shown to be better than the hybrids'. It has no vertex terms or vibrations, its gap of Si is 1.41 eV, or 26% over the 1.12 measured at room temperature, and a start from r²SCAN made seven crystals' gaps 6 to 15% narrower.", "Al₀.₂₅Ga₀.₇₅N": {"valence": -0.83, "conduction": 3.65}}}, "lowest held charges as the Fermi level rises through the gap of Al₀.₂₅Ga₀.₇₅N": {"HSE06": ["+2", "0", "−1"], "HISS": ["+2", "0", "−1"], "TASK": ["0", "−1"], "r²SCAN": ["+2", "0", "−1"]}, "charge_transition_levels": [{"charges": "+5/+4", "eV": {"HSE06": -0.71, "HISS": -0.42, "TASK": -1.43}, "against Al₀.₂₅Ga₀.₇₅N": {"under the valence edge": ["HSE06", "HISS", "TASK"]}, "in_HSE06": {"both_charges_can_be_the_lowest": false, "mass_weighted_distortion_angstrom_root_u": 13.0, "note": "The two charges differ in their bonds, so the distortion and any relaxation energy include that rebonding, which may have a barrier.", "from the edges of Al₀.₂₅Ga₀.₇₅N, eV": {"over_valence": -0.71, "under_conduction": 4.43}, "from the edges of amorphous SiO₂, eV": {"over_valence": 0.29, "under_conduction": 7.19}, "eV in a cell of twice the area": -0.79}}, {"charges": "+5/+2", "eV": {"HSE06": -0.81, "HISS": -0.52, "TASK": -1.54}, "against Al₀.₂₅Ga₀.₇₅N": {"under the valence edge": ["HSE06", "HISS", "TASK"]}, "in_HSE06": {"both_charges_can_be_the_lowest": true, "mass_weighted_distortion_angstrom_root_u": 17.8, "that without the shift of the whole Al₀.₂₅Ga₀.₇₅N against the rest": 15.9, "note": "The two charges differ in their bonds, so the distortion and any relaxation energy include that rebonding, which may have a barrier.", "from the edges of Al₀.₂₅Ga₀.₇₅N, eV": {"over_valence": -0.81, "under_conduction": 4.53}, "from the edges of amorphous SiO₂, eV": {"over_valence": 0.19, "under_conduction": 7.28}, "eV in a cell of twice the area": -0.73}}, {"charges": "+4/+3", "eV": {"HSE06": -0.87, "HISS": -0.46, "TASK": -2.07}, "against Al₀.₂₅Ga₀.₇₅N": {"under the valence edge": ["HSE06", "HISS", "TASK"]}, "in_HSE06": {"both_charges_can_be_the_lowest": false, "mass_weighted_distortion_angstrom_root_u": 14.5, "note": "The two charges differ in their bonds, so the distortion and any relaxation energy include that rebonding, which may have a barrier.", "from the edges of Al₀.₂₅Ga₀.₇₅N, eV": {"over_valence": -0.87, "under_conduction": 4.59}, "from the edges of amorphous SiO₂, eV": {"over_valence": 0.13, "under_conduction": 7.35}, "at the fixed atoms of charge +4": {"vertical_level_eV": 2.59, "relaxation_energy_eV": 3.46}, "eV in a cell of twice the area": -0.49}}, {"charges": "+3/+2", "eV": {"HSE06": -0.84, "HISS": -0.68, "TASK": -1.12}, "against Al₀.₂₅Ga₀.₇₅N": {"under the valence edge": ["HSE06", "HISS", "TASK"]}, "in_HSE06": {"both_charges_can_be_the_lowest": false, "from the edges of Al₀.₂₅Ga₀.₇₅N, eV": {"over_valence": -0.84, "under_conduction": 4.56}, "from the edges of amorphous SiO₂, eV": {"over_valence": 0.16, "under_conduction": 7.31}, "at the fixed atoms of charge +3": {"vertical_level_eV": 0.67, "relaxation_energy_eV": 1.5}, "eV in a cell of twice the area": -0.9}}, {"charges": "+2/+1", "eV": {"HSE06": 1.26, "HISS": 1.79, "TASK": 0.58, "r²SCAN": 0.6}, "against Al₀.₂₅Ga₀.₇₅N": {"in the gap": ["HSE06", "HISS", "TASK", "r²SCAN"]}, "in_HSE06": {"both_charges_can_be_the_lowest": false, "mass_weighted_distortion_angstrom_root_u": 12.7, "note": "The two charges differ in their bonds, so the distortion and any relaxation energy include that rebonding, which may have a barrier.", "from the edges of Al₀.₂₅Ga₀.₇₅N, eV": {"over_valence": 1.26, "under_conduction": 2.45}, "from the edges of amorphous SiO₂, eV": {"over_valence": 2.26, "under_conduction": 5.21}, "at the fixed atoms of charge +2": {"vertical_level_eV": 2.86, "relaxation_energy_eV": 1.59}, "eV in a cell of twice the area": 1.23}}, {"charges": "+2/0", "eV": {"HSE06": 0.75, "HISS": 1.13, "TASK": -0.04, "r²SCAN": 0.05}, "against Al₀.₂₅Ga₀.₇₅N": {"in the gap": ["HSE06", "HISS", "r²SCAN"], "under the valence edge": ["TASK"]}, "in_HSE06": {"both_charges_can_be_the_lowest": true, "mass_weighted_distortion_angstrom_root_u": 15.2, "note": "The two charges differ in their bonds, so the distortion and any relaxation energy include that rebonding, which may have a barrier.", "from the edges of Al₀.₂₅Ga₀.₇₅N, eV": {"over_valence": 0.75, "under_conduction": 2.97}, "from the edges of amorphous SiO₂, eV": {"over_valence": 1.75, "under_conduction": 5.73}, "eV in a cell of twice the area": 0.72}}, {"charges": "+1/0", "eV": {"HSE06": 0.23, "HISS": 0.47, "TASK": -0.67, "r²SCAN": -0.51}, "against Al₀.₂₅Ga₀.₇₅N": {"in the gap": ["HSE06", "HISS"], "under the valence edge": ["TASK", "r²SCAN"]}, "in_HSE06": {"both_charges_can_be_the_lowest": false, "mass_weighted_distortion_angstrom_root_u": 4.8, "note": "The two charges differ in their bonds, so the distortion and any relaxation energy include that rebonding, which may have a barrier.", "from the edges of Al₀.₂₅Ga₀.₇₅N, eV": {"over_valence": 0.23, "under_conduction": 3.49}, "from the edges of amorphous SiO₂, eV": {"over_valence": 1.23, "under_conduction": 6.24}, "eV in a cell of twice the area": 0.2}}, {"charges": "0/−1", "eV": {"HSE06": 1.64, "HISS": 2.11, "TASK": 1.12, "r²SCAN": 1.16}, "against Al₀.₂₅Ga₀.₇₅N": {"in the gap": ["HSE06", "HISS", "TASK", "r²SCAN"]}, "in_HSE06": {"both_charges_can_be_the_lowest": true, "mass_weighted_distortion_angstrom_root_u": 2.2, "from the edges of Al₀.₂₅Ga₀.₇₅N, eV": {"over_valence": 1.64, "under_conduction": 2.08}, "from the edges of amorphous SiO₂, eV": {"over_valence": 2.64, "under_conduction": 4.83}, "at the fixed atoms of charge 0": {"vertical_level_eV": 2.84, "relaxation_energy_eV": 1.2}, "at the fixed atoms of charge −1": {"vertical_level_eV": 0.61, "relaxation_energy_eV": 1.04}, "eV in a cell of twice the area": 1.64}}], "U = E(q+1) + E(q−1) − 2E(q), in eV, by q": {"+4": {"HSE06": -0.16, "HISS": -0.04, "TASK": -0.64}, "+3": {"HSE06": 0.04, "HISS": -0.22, "TASK": 0.95}, "+2": {"HSE06": 2.1, "HISS": 2.47, "TASK": 1.7}, "+1": {"HSE06": -1.03, "HISS": -1.32, "TASK": -1.26, "r²SCAN": -1.11}, "0": {"HSE06": 1.41, "HISS": 1.64, "TASK": 1.79, "r²SCAN": 1.67}}, "charge_states": [{"charge": "+5", "formation_energy_eV": {"HSE06": 5.24, "HISS": 3.75}, "in_HSE06": {"net_spin_moment_mu_B": 0, "atoms": [{"atom": "N267", "bonds_angstrom": {"O228": 1.232, "O261": 1.245}, "bond_angles_degrees": [109.5], "iao_charge": 0.36}, {"atom": "Ga137", "bonds_angstrom": {"N124": 1.863, "N132": 1.896, "N121": 1.915}, "bond_angles_degrees": [113.7, 115.7, 122.7], "iao_charge": 0.99, "iao_charge_in_the_clean_stack": 0.98}, {"atom": "O151", "bonds_angstrom": {"Si191": 1.609, "Ga140": 1.898}, "bond_angles_degrees": [135.2], "iao_charge": -0.86, "iao_charge_in_the_clean_stack": -0.82}, {"atom": "Ga139", "bonds_angstrom": {"N127": 1.876, "N132": 1.903, "N134": 1.905}, "bond_angles_degrees": [112.7, 114.0, 124.4], "iao_charge": 0.98, "iao_charge_in_the_clean_stack": 0.94}, {"atom": "O261", "bonds_angstrom": {"N267": 1.245, "Si204": 1.754}, "bond_angles_degrees": [126.5], "iao_charge": -0.34, "iao_charge_in_the_clean_stack": -0.89}, {"atom": "Ga142", "bonds_angstrom": {"N126": 1.871, "N121": 1.884, "N135": 1.888}, "bond_angles_degrees": [115.5, 116.8, 120.8], "iao_charge": 0.99, "iao_charge_in_the_clean_stack": 0.99}, {"atom": "O154", "bonds_angstrom": {"Si178": 1.624, "Al144": 1.784}, "bond_angles_degrees": [145.2], "iao_charge": -0.92, "iao_charge_in_the_clean_stack": -0.86}, {"atom": "Si189", "bonds_angstrom": {"O226": 1.537, "O220": 1.56, "O242": 1.563}, "bond_angles_degrees": [112.2, 114.0, 133.7], "iao_charge": 1.93, "iao_charge_in_the_clean_stack": 1.84}], "new_bonds_angstrom": {"H155–Si201": 1.6, "Si185–O242": 1.61, "Si204–O254": 1.75, "O228–N267": 1.23, "O261–N267": 1.25}, "broken_bonds_angstrom": {"Ga137–O151": 2.85, "Ga139–O261": 4.78, "Ga142–O154": 2.92, "Si189–O228": 3.38, "Si201–O242": 3.36}, "largest_move_of_a_host_atom_angstrom": {"within 5 Å": 3.23, "beyond": 0.88}, "localised_orbitals": [{"eV": 0.14, "spin": "both", "filling": 0.0, "share_on_the_near_atoms": 0.98, "largest_shares": {"N267": 0.5, "O228": 0.23, "O261": 0.19}}], "included_correction_for_periodic_images_eV": 3.47, "near_atoms_angstrom": {"N267": [-0.12, 0.23, 0.71], "O261": [-0.19, -0.79, 1.42], "O228": [0.66, 1.04, 1.22], "Ga150": [0.28, -0.2, -2.5], "Si185": [0.97, 2.55, 0.29], "Si204": [-1.46, -2.0, 1.38], "O238": [-0.36, 2.81, -0.48], "O241": [-1.53, -2.57, -0.06], "N134": [-1.52, -0.76, -2.58], "O153": [2.3, 2.14, -0.45], "N129": [0.76, 1.58, -2.77], "N135": [1.62, -1.52, -2.63], "O265": [-2.68, -1.25, 2.01], "Al145": [-0.56, 2.83, -2.22], "Ga139": [-2.85, 0.58, -2.31], "Ga147": [-1.94, -2.57, -1.94], "H155": [1.34, -3.61, -0.54], "O242": [1.15, 3.47, 1.59], "N127": [-2.29, 2.31, -2.74], "Ga142": [3.43, -1.03, -2.46], "O151": [-3.97, 2.38, -0.55], "N121": [3.8, 0.8, -2.72], "Si191": [-3.93, 2.6, 1.05], "Si189": [2.13, 3.63, 2.8], "N132": [-4.61, -0.08, -2.58], "Ga140": [-3.7, 3.49, -2.07], "O226": [3.6, 3.71, 2.34], "O220": [1.44, 3.58, 4.2], "O154": [5.36, -1.88, -0.45], "Al144": [-5.17, -1.83, -1.96], "Si178": [5.45, -1.89, 1.17], "N126": [4.71, -2.33, -2.87], "Ga137": [-5.87, 1.33, -2.4], "N124": [-5.46, 3.1, -2.81]}}, "change of HSE06's formation energy in a cell of twice the area, eV": -0.17}, {"charge": "+4", "formation_energy_eV": {"HSE06": 4.52, "HISS": 3.33}, "in_HSE06": {"net_spin_moment_mu_B": 1, "atoms": [{"atom": "N267", "bonds_angstrom": {"O228": 1.299, "O261": 1.324, "Ga150": 2.09}, "bond_angles_degrees": [108.3, 117.2, 134.5], "iao_charge": 0.17}, {"atom": "Ga137", "bonds_angstrom": {"N124": 1.864, "N132": 1.904, "N121": 1.915}, "bond_angles_degrees": [112.1, 115.9, 121.7], "iao_charge": 0.99, "iao_charge_in_the_clean_stack": 0.98}, {"atom": "O151", "bonds_angstrom": {"Si191": 1.607, "Ga140": 1.894}, "bond_angles_degrees": [131.9], "iao_charge": -0.86, "iao_charge_in_the_clean_stack": -0.82}, {"atom": "Ga139", "bonds_angstrom": {"N127": 1.877, "N134": 1.897, "N132": 1.903}, "bond_angles_degrees": [114.7, 116.3, 122.3], "iao_charge": 0.97, "iao_charge_in_the_clean_stack": 0.94}, {"atom": "O261", "bonds_angstrom": {"N267": 1.324, "Si204": 1.687}, "bond_angles_degrees": [124.1], "iao_charge": -0.5, "iao_charge_in_the_clean_stack": -0.89}, {"atom": "Si189", "bonds_angstrom": {"O226": 1.54, "O242": 1.547, "O220": 1.567}, "bond_angles_degrees": [112.0, 114.2, 133.7], "iao_charge": 1.93, "iao_charge_in_the_clean_stack": 1.84}, {"atom": "O228", "bonds_angstrom": {"N267": 1.299, "Si185": 1.701}, "bond_angles_degrees": [115.6], "iao_charge": -0.42, "iao_charge_in_the_clean_stack": -0.91}, {"atom": "Si201", "bonds_angstrom": {"O247": 1.575, "O152": 1.584, "H155": 1.586, "O260": 1.623}, "bond_angles_degrees": [95.1, 107.0, 107.4, 113.2, 114.3, 117.0], "iao_charge": 1.64, "iao_charge_in_the_clean_stack": 1.77}], "new_bonds_angstrom": {"Ga150–N267": 2.09, "H155–Si201": 1.59, "Si185–O242": 1.62, "Si204–O254": 1.79, "O228–N267": 1.3, "O261–N267": 1.32}, "broken_bonds_angstrom": {"Ga137–O151": 2.73, "Ga139–O261": 4.52, "Si189–O228": 3.83, "Si201–O242": 3.98}, "largest_move_of_a_host_atom_angstrom": {"within 5 Å": 3.35, "beyond": 0.67}, "hirshfeld_spins": {"N267": 0.56, "O228": 0.23, "O261": 0.12}, "hyperfine_couplings_MHz": [{"atom": "N267", "isotope": "N-14", "isotropic": 46.2, "principal_values": [6.3, 7.2, 125.2]}, {"atom": "O228", "isotope": "O-17", "isotropic": -25.6, "principal_values": [-110.9, 16.4, 17.8]}, {"atom": "O261", "isotope": "O-17", "isotropic": -28.4, "principal_values": [-67.7, -9.9, -7.5]}, {"atom": "Si204", "isotope": "Si-29", "isotropic": -55.7, "principal_values": [-63.7, -51.7, -51.6]}], "localised_orbitals": [{"eV": 1.9, "spin": "down", "filling": 0.0, "share_on_the_near_atoms": 0.96, "largest_shares": {"N267": 0.53, "O228": 0.21, "O261": 0.11}}], "included_correction_for_periodic_images_eV": 2.3, "near_atoms_angstrom": {"N267": [0.31, -0.27, -0.03], "O228": [0.49, 0.62, 0.89], "O261": [0.1, -1.44, 0.55], "Ga150": [0.35, -0.24, -2.12], "Si185": [0.93, 2.17, 0.35], "Si204": [-1.39, -1.92, 1.19], "O238": [-0.32, 2.75, -0.42], "N134": [-1.45, -0.82, -2.52], "O265": [-2.32, -0.82, 1.84], "O153": [2.32, 2.01, -0.4], "N129": [0.78, 1.51, -2.71], "O241": [-2.02, -2.74, 0.01], "N135": [1.71, -1.55, -2.53], "O242": [1.08, 2.81, 1.82], "Al145": [-0.52, 2.79, -2.15], "Ga139": [-2.79, 0.52, -2.32], "Ga147": [-1.96, -2.62, -1.89], "H155": [1.38, -3.67, -0.5], "N127": [-2.27, 2.28, -2.68], "N121": [3.85, 0.74, -2.66], "O151": [-4.1, 2.41, -0.53], "Si189": [2.0, 3.58, 2.8], "O260": [1.13, -4.58, 1.68], "Si191": [-4.07, 2.75, 1.04], "Si201": [1.03, -5.09, 0.14], "N132": [-4.57, -0.09, -2.59], "Ga140": [-3.7, 3.46, -2.05], "O247": [-0.44, -5.44, -0.3], "O226": [3.4, 3.89, 2.24], "O152": [1.74, 5.38, -0.29], "O220": [1.29, 3.86, 4.17], "Ga137": [-5.83, 1.31, -2.33], "N124": [-5.44, 3.07, -2.81]}}, "change of HSE06's formation energy in a cell of twice the area, eV": -0.25}, {"charge": "+3", "formation_energy_eV": {"HSE06": 3.65, "HISS": 2.87}, "in_HSE06": {"net_spin_moment_mu_B": 0, "atoms": [{"atom": "N267", "bonds_angstrom": {"O261": 1.225, "Si185": 1.866, "Ga150": 2.336}, "bond_angles_degrees": [106.1, 116.0, 137.0], "iao_charge": -0.05}, {"atom": "Ga137", "bonds_angstrom": {"N124": 1.866, "N132": 1.912, "N121": 1.918}, "bond_angles_degrees": [109.4, 114.6, 121.6], "iao_charge": 0.99, "iao_charge_in_the_clean_stack": 0.98}, {"atom": "O151", "bonds_angstrom": {"Si191": 1.621, "Ga140": 1.913}, "bond_angles_degrees": [129.2], "iao_charge": -0.86, "iao_charge_in_the_clean_stack": -0.82}, {"atom": "Ga139", "bonds_angstrom": {"N127": 1.876, "N134": 1.893, "N132": 1.898}, "bond_angles_degrees": [115.6, 115.8, 122.9], "iao_charge": 0.97, "iao_charge_in_the_clean_stack": 0.94}, {"atom": "O261", "bonds_angstrom": {"N267": 1.225, "Si204": 1.831}, "bond_angles_degrees": [133.8], "iao_charge": -0.2, "iao_charge_in_the_clean_stack": -0.89}], "new_bonds_angstrom": {"Ga150–N267": 2.34, "Si185–N267": 1.87, "Si204–O254": 1.71, "O261–N267": 1.22}, "broken_bonds_angstrom": {"Ga137–O151": 2.57, "Ga139–O261": 4.37}, "largest_move_of_a_host_atom_angstrom": {"within 5 Å": 2.89, "beyond": 0.48}, "localised_orbitals": [{"eV": -0.05, "spin": "both", "filling": 0.0, "share_on_the_near_atoms": 0.98, "largest_shares": {"N267": 0.53, "O261": 0.27, "O238": 0.1}}], "included_correction_for_periodic_images_eV": 1.33, "near_atoms_angstrom": {"N267": [0.34, 0.09, 0.09], "O261": [-0.18, -0.44, 1.07], "Si185": [1.09, 1.77, 0.37], "Ga150": [0.39, -0.28, -2.21], "O238": [-0.22, 2.36, -0.36], "Si204": [-1.42, -1.77, 1.28], "O241": [-1.61, -2.51, -0.06], "O153": [2.44, 1.74, -0.46], "N134": [-1.41, -0.82, -2.57], "O228": [1.3, 2.02, 1.92], "N129": [0.83, 1.49, -2.75], "O265": [-2.54, -0.9, 1.93], "Al145": [-0.45, 2.72, -2.1], "N135": [1.76, -1.54, -2.61], "H155": [1.45, -3.18, -0.43], "Ga139": [-2.75, 0.49, -2.34], "Ga147": [-1.87, -2.63, -1.95], "N127": [-2.22, 2.27, -2.64], "N121": [3.93, 0.73, -2.7], "O151": [-4.2, 2.37, -0.55], "Si191": [-4.2, 2.74, 1.03], "N132": [-4.54, -0.1, -2.58], "Ga140": [-3.67, 3.45, -2.04], "Ga137": [-5.77, 1.33, -2.29], "N124": [-5.4, 3.07, -2.83]}}, "change of HSE06's formation energy in a cell of twice the area, eV": 0.13}, {"charge": "+2", "formation_energy_eV": {"HSE06": 2.82, "HISS": 2.18, "r²SCAN": 4.1}, "in_HSE06": {"net_spin_moment_mu_B": 1, "atoms": [{"atom": "N267", "bonds_angstrom": {"O261": 1.319, "Si185": 1.819, "Ga150": 2.058}, "bond_angles_degrees": [109.1, 114.6, 134.2], "iao_charge": -0.27}, {"atom": "Ga139", "bonds_angstrom": {"N127": 1.881, "N134": 1.89, "N132": 1.907}, "bond_angles_degrees": [115.6, 116.2, 122.0], "iao_charge": 0.97, "iao_charge_in_the_clean_stack": 0.94}, {"atom": "O261", "bonds_angstrom": {"N267": 1.319, "Si204": 1.678}, "bond_angles_degrees": [135.9], "iao_charge": -0.43, "iao_charge_in_the_clean_stack": -0.89}], "new_bonds_angstrom": {"Ga150–N267": 2.06, "Si185–N267": 1.82, "Si204–O254": 1.75, "O261–N267": 1.32}, "broken_bonds_angstrom": {"Ga139–O261": 4.34}, "largest_move_of_a_host_atom_angstrom": {"within 5 Å": 2.92, "beyond": 0.45}, "hirshfeld_spins": {"N267": 0.61, "O261": 0.23}, "hyperfine_couplings_MHz": [{"atom": "N267", "isotope": "N-14", "isotropic": 39.6, "principal_values": [0.5, 2.9, 115.5]}, {"atom": "O261", "isotope": "O-17", "isotropic": -28.9, "principal_values": [-112.6, 12.1, 13.7]}, {"atom": "Ga150", "isotope": "Ga-69", "isotropic": -56.2, "principal_values": [-62.7, -54.5, -51.5]}, {"atom": "O238", "isotope": "O-17", "isotropic": -8.7, "principal_values": [-28.0, 0.9, 0.9]}], "localised_orbitals": [{"eV": 2.22, "spin": "down", "filling": 0.0, "share_on_the_near_atoms": 0.96, "largest_shares": {"N267": 0.58, "O261": 0.21}}], "included_correction_for_periodic_images_eV": 0.57, "near_atoms_angstrom": {"N267": [0.43, 0.04, -0.01], "O261": [-0.15, -0.54, 1.02], "Si185": [1.04, 1.73, 0.32], "Ga150": [0.41, -0.27, -2.04], "Si204": [-1.35, -1.7, 1.23], "O238": [-0.16, 2.55, -0.37], "O228": [1.25, 2.0, 1.88], "N134": [-1.4, -0.81, -2.56], "O241": [-1.66, -2.53, -0.05], "O153": [2.44, 1.76, -0.45], "N129": [0.83, 1.48, -2.73], "O265": [-2.54, -0.94, 1.94], "Al145": [-0.43, 2.75, -2.08], "N135": [1.76, -1.53, -2.6], "H155": [1.46, -3.18, -0.43], "Ga139": [-2.73, 0.5, -2.31], "Ga147": [-1.87, -2.62, -1.92], "N127": [-2.21, 2.28, -2.63], "N132": [-4.53, -0.09, -2.57]}}, "change of HSE06's formation energy in a cell of twice the area, eV": 0.06}, {"charge": "+1", "formation_energy_eV": {"HSE06": 4.08, "HISS": 3.97, "r²SCAN": 4.7}, "in_HSE06": {"net_spin_moment_mu_B": 0, "atoms": [{"atom": "N267", "bonds_angstrom": {"O261": 1.567, "Si204": 1.786, "Si185": 1.878, "Ga150": 2.158}, "bond_angles_degrees": [59.9, 98.2, 101.5, 109.8, 118.4, 142.9], "iao_charge": -0.57}], "new_bonds_angstrom": {"Ga150–N267": 2.16, "Si185–N267": 1.88, "Si204–N267": 1.79, "O261–N267": 1.57}, "largest_move_of_a_host_atom_angstrom": {"within 5 Å": 0.84, "beyond": 0.22}, "localised_orbitals": [{"eV": 4.18, "spin": "both", "filling": 0.0, "share_on_the_near_atoms": 0.68, "largest_shares": {"N267": 0.27, "O261": 0.2, "Ga139": 0.07}}], "included_correction_for_periodic_images_eV": 0.16, "near_atoms_angstrom": {"N267": [-0.27, 0.1, -0.07], "Si185": [0.78, 1.61, 0.29], "O261": [-1.76, 0.53, -0.28], "Si204": [-1.59, -0.9, 0.59], "Ga150": [0.36, -0.24, -2.1], "O153": [2.17, 1.29, -0.48], "O238": [-0.11, 2.71, -0.44], "O228": [1.13, 1.93, 1.82], "O241": [-1.84, -2.24, -0.18], "O265": [-2.33, -0.7, 1.98], "N134": [-1.39, -0.81, -2.71], "N129": [0.79, 1.51, -2.78], "Ga139": [-2.63, 0.53, -2.15], "N135": [1.76, -1.49, -2.58], "H155": [1.41, -3.18, -0.4], "Al145": [-0.45, 2.81, -2.14], "Ga147": [-1.89, -2.57, -2.02]}}, "change of HSE06's formation energy in a cell of twice the area, eV": 0.02, "higher_forms_without_the_electronic_search": {"r²SCAN": [{"eV_higher": 0.15, "net_spin_moment_mu_B": 0, "new_bonds_angstrom": {"Ga150–N267": 2.03, "Si185–N267": 1.78, "Si204–N267": 1.79}}, {"eV_higher": 0.2, "net_spin_moment_mu_B": 0, "new_bonds_angstrom": {"Ga150–N267": 1.94, "Si185–N267": 1.75, "Si204–O254": 1.8, "O261–N267": 1.49}, "broken_bonds_angstrom": {"Ga139–O261": 3.67}}]}}, {"charge": "0", "formation_energy_eV": {"HSE06": 4.31, "HISS": 4.44, "r²SCAN": 4.19}, "in_HSE06": {"net_spin_moment_mu_B": 1, "atoms": [{"atom": "N267", "bonds_angstrom": {"Si185": 1.798, "Si204": 1.82, "Ga150": 2.075}, "bond_angles_degrees": [101.4, 109.2, 136.5], "iao_charge": -0.69}], "new_bonds_angstrom": {"Ga150–N267": 2.08, "Si185–N267": 1.8, "Si204–N267": 1.82}, "largest_move_of_a_host_atom_angstrom": {"within 5 Å": 0.14, "beyond": 0.07}, "hirshfeld_spins": {"N267": 0.72}, "hyperfine_couplings_MHz": [{"atom": "N267", "isotope": "N-14", "isotropic": 32.6, "principal_values": [-7.3, -5.7, 110.8]}, {"atom": "Ga150", "isotope": "Ga-69", "isotropic": -71.4, "principal_values": [-76.8, -70.0, -67.4]}, {"atom": "O238", "isotope": "O-17", "isotropic": -9.3, "principal_values": [-41.4, 6.7, 6.9]}, {"atom": "O261", "isotope": "O-17", "isotropic": -7.2, "principal_values": [-37.3, 7.7, 7.9]}], "localised_orbitals": [{"eV": 2.31, "spin": "down", "filling": 0.0, "share_on_the_near_atoms": 0.97, "largest_shares": {"N267": 0.69}}], "included_correction_for_periodic_images_eV": 0.0, "near_atoms_angstrom": {"N267": [0.0, 0.0, 0.0], "Si185": [0.87, 1.54, 0.33], "Si204": [-1.62, -0.72, 0.42], "Ga150": [0.35, -0.24, -2.03], "O238": [-0.18, 2.53, -0.38], "O261": [-2.55, 0.33, -0.35], "O241": [-1.63, -2.2, -0.18], "O153": [2.28, 1.46, -0.44], "O228": [1.18, 1.9, 1.87], "O265": [-2.2, -0.64, 1.93], "N134": [-1.38, -0.79, -2.73], "N129": [0.8, 1.51, -2.75], "N135": [1.75, -1.49, -2.57], "Ga139": [-2.71, 0.5, -2.13], "Al145": [-0.47, 2.76, -2.09], "H155": [1.45, -3.21, -0.39], "Ga147": [-1.86, -2.54, -1.97]}}, "change of HSE06's formation energy in a cell of twice the area, eV": 0.0}, {"charge": "−1", "formation_energy_eV": {"HSE06": 5.95, "HISS": 6.55, "r²SCAN": 5.36}, "in_HSE06": {"net_spin_moment_mu_B": 0, "atoms": [{"atom": "N267", "bonds_angstrom": {"Si185": 1.724, "Si204": 1.734, "Ga150": 1.947}, "bond_angles_degrees": [100.9, 108.4, 132.9], "iao_charge": -1.07}], "new_bonds_angstrom": {"Ga150–N267": 1.95, "Si185–N267": 1.72, "Si204–N267": 1.73}, "largest_move_of_a_host_atom_angstrom": {"within 5 Å": 0.19, "beyond": 0.07}, "localised_orbitals": [{"eV": 1.22, "spin": "both", "filling": 1.0, "share_on_the_near_atoms": 0.95, "largest_shares": {"N267": 0.58, "O238": 0.11, "O261": 0.1}}], "included_correction_for_periodic_images_eV": 0.15, "near_atoms_angstrom": {"N267": [0.04, -0.05, 0.0], "Si185": [0.81, 1.47, 0.3], "Si204": [-1.53, -0.67, 0.37], "Ga150": [0.34, -0.24, -1.92], "O238": [-0.11, 2.64, -0.39], "O261": [-2.68, 0.23, -0.34], "O153": [2.27, 1.45, -0.44], "O241": [-1.63, -2.2, -0.17], "O228": [1.13, 1.88, 1.85], "O265": [-2.12, -0.6, 1.91], "N134": [-1.38, -0.78, -2.73], "N129": [0.8, 1.51, -2.75], "N135": [1.74, -1.48, -2.58], "Ga139": [-2.71, 0.5, -2.1], "Al145": [-0.46, 2.77, -2.07], "H155": [1.48, -3.22, -0.39], "Ga147": [-1.86, -2.51, -1.95]}}, "change of HSE06's formation energy in a cell of twice the area, eV": -0.01}], "to_add_to_HSE06's_formation_energies_eV": {"with O from amorphous SiO₂ that is in equilibrium with the element Si": -4.29}, "charges_tried_and_not_held": {"r²SCAN": {"+5": "a hole lay in the stack's own filled states, wholly or in part", "+3": "a hole lay in the stack's own filled states, wholly or in part"}}, "agreement_of_the_functionals": {"formation_energies_of_one_sign": "7 of 7"}, "run_times": ["r²SCAN relaxation in our DFT code (266 atoms): 43 s on 16 vCPUs (AMD EPYC).", "search of the defect's forms with the learned potential PET-MAD, 2 runs (266 atoms): 246 to 369 s each on 16 vCPUs (AMD EPYC).", "r²SCAN single point with a search for lower states in our DFT code (266 atoms): 146 s on 16 vCPUs (AMD EPYC).", "r²SCAN rough single points on the proposed forms in our DFT code, 4 runs (266 atoms): 91 to 173 s each on 16 vCPUs (AMD EPYC 9755, Intel Xeon 6975P-C).", "r²SCAN relaxation in our DFT code, 28 runs (266 atoms): 12 to 37 s each on one H100.", "relaxations with a learned potential, and not DFT, 6 runs (266 atoms): 4 to 15 s each on one shared H100.", "r²SCAN single point with a search for lower states in our DFT code, 4 runs (266 atoms): 14 to 19 s each on one H100.", "HSE06 relaxation in our DFT code, 17 runs (266 to 532 atoms): 17 to 116 s each on one H100.", "HSE06 single point with a search for lower states in our DFT code (266 atoms): 35 s on one H200.", "HSE06 single point with a search for lower states in our DFT code, 13 runs (266 atoms): 37 to 192 s each on one H100.", "HISS single point with a search for lower states in our DFT code, 8 runs (266 atoms): 53 to 186 s each on one H100.", "TASK single point with a search for lower states in our DFT code, 7 runs (266 atoms): 13 to 31 s each on one H100.", "TASK single point with a search for lower states in our DFT code (266 atoms): 122 s on 16 vCPUs (AMD EPYC).", "HSE06 relaxation in our DFT code (532 atoms): 41 s on one H200."]}